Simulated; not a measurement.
{"formula": "Ba2SiSe4", "space_group": "P2_1/m", "property": "point defect", "of": {"defect": "F on Se's site", "site": ["Se", "4f", 0.0112, 0.5052, 0.277]}, "method": {"name": "r²SCAN+rVV10 supercell at one k-point, searched from several starting structures in PBEsol, corrected for its size, and set against HSE06's band edges", "program": "VASP 6.6.1, with our DFT code for the band edges and the permittivity, and pydefect 0.10.1 for the correction", "known_error": "Twenty donors' levels were 0.15 eV from measured ones on average, but the seven deeper than 0.1 eV were 0.4 off and the worst 1.4; formation energies were 0.5 eV off for Schottky and Frenkel pairs, nearly all in halides, and a like calculation of neutral oxygen vacancies was 0.8 eV off."}, "notes": ["Charges from +1 to −1 were calculated, in a supercell of 56 atoms whose images lie 11.8 Å apart. There, at one mean-value k-point, away from Γ, VASP relaxed 13 defect structures with PBEsol, and then, with r²SCAN+rVV10, the best at each charge that the defect held. A relaxation stops, often at its first step in the second functional, once it is predicted to gain under 4 meV more in the first or 8 meV in the second, and that gain is counted. One that runs out of steps may have up to 50 meV left. The size correction (after Kumagai and Oba) uses a static permittivity of 10.3 to 18.2 by axis. Of three sites it is on the one that is lowest at a charge of +1, by 0.12 and 0.15 eV in PBEsol. Its other charges were started only there, and on another site its levels may differ.", "The remaining notes are on the crystal's structure and ground state.", "The gap in r²SCAN+rVV10 is typically 20 to 30% too narrow, by our tests."], "caution": "The crystal's structure or ground state is in some doubt; see the notes after the results.", "structure": {"cell": {"a": 6.878, "b": 7.03, "c": 9.194, "beta": 109.24}, "sites": [["Ba", "2e", 0.2088, 0.25, 0.0415], ["Ba", "2e", 0.2956, 0.25, 0.5813], ["Si", "2e", 0.8007, 0.25, 0.2148], ["Se", "2e", 0.589, 0.25, 0.3595], ["Se", "2e", 0.6444, 0.25, 0.9534], ["Se", "4f", 0.0112, 0.5052, 0.277]], "relaxed_in": "r²SCAN+rVV10", "starting_structure": "a calculated one from the Materials Project"}, "values": {"host_band_gap_eV": 3.25, "stable_charges": [1, -1], "transition_levels": [{"charges": "+1/-1", "above_valence_band_eV": 2.19, "below_conduction_band_eV": 1.06}], "formation_energy_with_fermi_level_at_valence_band_top_eV": {"+1": -0.75, "-1": 3.62}, "formation_energy_with_fermi_level_in_mid_gap_eV": 0.88, "growth_for_these_energies": {"favours_the_defect": "most", "chemical_potentials_from_elements_at_0_K_eV": {"F": -4.59, "Se": -1.22}, "in_equilibrium_with": ["elemental Si", "solid BaSe from the Materials Project", "solid BaSiF₆ from the Materials Project"]}}, "ground_state": {"method": "r²SCAN+rVV10", "program": "our DFT code", "energy_above_hull_meV_per_atom": 0, "magnetic_order": "none"}, "notes_on_the_results": {"notes": ["Aligned by the mean electrostatic potential, HSE06's valence-band top lies 0.31 eV below r²SCAN+rVV10's, and its conduction-band bottom 0.18 eV above r²SCAN+rVV10's, whose gap is 2.76 eV with the supercell's settings. Unless it is said below, a deep level stays put while those edges move, so its depth changes by that edge's shift.", "The level (+1/−1) takes more than one electron at once (negative U), and there the charge 0 lies 0.28 eV higher with its electron self-trapped (and its self-interaction taken out).", "At a charge of +1, it has 1 Si at 1.70 Å, where Se had 1 Si at 2.26 Å, and lies 0.8 Å off the site. At a charge of −1, it has 3 Ba at 2.59 to 2.76 Å and 1 Se at 3.05 Å, where Se had 1 Si at 2.26 Å (of which 1 Si is now 3.72 Å away), and lies 2.1 Å off the site.", "The following capture's numbers are only for information, and aren't settled, since one of its two states is never stable. At a charge of 0 the defect can capture a hole from the valence-band top, which frees 2.46 eV. The atoms then move, by 7.4 amu^½ Å in mass-weighted distance, and give 1.33 eV to phonons, so the emission peaks at 1.14 eV. Of that relaxation, 0.20 eV is the correction for the cell's size, mostly for the ions' polarisation beyond it. The motion and its forces are only those within the cell. By the forces that set off that motion, the phonons' mean energy is 24 meV, and so the Huang–Rhys factor is 55. That makes the band 0.42 eV wide at half its height in the cold, and 0.64 eV at 300 K. The two states' parabolas cross 0.24 eV up, which is the classical barrier to capture without light. Any error in HSE06's gap passes into these energies. This capture is at the level (+1/0), 2.46 eV above the valence-band top and 0.79 eV below the conduction-band bottom. That isn't among the levels above, since the state at a charge of 0 misses being stable by 0.28 eV where it comes nearest. In that state the electron traps itself. 26% of its orbital is on one Se, with 25% on one Si and 25% on another Se, up to 4.6 Å away. The first Se's bond to Si, of 2.24 Å, lengthens by 0.19 Å, and its 5 bonds to Ba, of 3.43 to 3.72 Å, change by between −0.21 and +0.14 Å. The Se moves 0.37 Å relative to those neighbours. Another bond of 2.22 Å, between one Se and one Si, lengthens by 0.17 Å.", "With the Fermi level at the valence-band top, the formation energy is 1.71 eV at a charge of 0. By these runs that charge is never stable.", "F₂ is taken as no richer than at 1000 K and 1 bar, and all else is at 0 K. With the Fermi level less than 0.75 eV above the valence-band top its energy is below zero, so it would form until it had pushed the Fermi level back.", "At a charge of −1 it has moved so far that it is really an interstitial beside a vacancy. Only the nearest neighbours are listed, so longer bonds may be left out. HSE06 often makes so wide a gap too narrow, by a few tenths of an eV or, in the widest, by over 2 eV, so levels may lie further from one edge or both than is given, and one just inside the true gap may be missed. The edges' error also passes into the formation energies of charged states, and of those with a shallow or localised carrier.", "The remaining notes are on the crystal's structure and ground state.", "Learned potentials relaxed some other structures of this formula and put them higher, and DFT didn't calculate them, so one may still be lower."]}, "run_times": {"this_property": ["Our DFT code, r²SCAN single point, 2 runs (14 atoms): 5 s (24 k-points) and 21 s (96 k-points) on 4 vCPUs.", "Our DFT code, r²SCAN single point with band energies, 4 runs (14 atoms): from 14 s (24 k-points, bands at 11 k-points) to 31 s (24 k-points, bands at 75 k-points) on 4 vCPUs, summing to 90 s.", "Our DFT code, HSE06 single point with band energies (14 atoms, 24 k-points, bands at 1 k-point): 2.8 min on 16 vCPUs (AMD EPYC).", "Our DFT code, r²SCAN DFPT Γ-point phonons, permittivity and Born charges with their ground state (14 atoms, 36 k-points, 96-point k-mesh for the density and further k-points of its own for the field's response): 2.9 min on 16 vCPUs (AMD EPYC).", "pydefect, finite-size charge corrections, 15 runs: 2 to 3 s each on 4 vCPUs (AMD EPYC), summing to 33 s.", "Its runs, timed or not, include those on the perfect crystal, and any on an element, but not those behind its hull of competing phases."]}}